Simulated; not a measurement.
{"formula": "Sb2Se", "space_group": "P-3m1", "property": "phonon-limited electrical resistivity", "method": {"name": "An attempt at harmonic phonons and their coupling to the electrons by linear response in PBEsol, with spin–orbit coupling, and then at the Boltzmann equation, whose result our own script scales to the converged plasma energy", "program": "dft"}, "notes": ["The second relaxation and the linear response have no dispersion forces.", "The second relaxation has no spin–orbit coupling.", "It's in PBEsol since we don't run r²SCAN's linear response with spin–orbit coupling."], "caution": "Some of these results are doubtful; see the notes after them.", "values": {"resistivity_300K_microohm_cm": null}, "structure": {"cell": {"a": 4.173, "c": 17.314}, "sites": [["Sb", "2c", 0, 0, 0.3368], ["Sb", "2d", "1/3", "2/3", 0.1031], ["Sb", "2d", "1/3", "2/3", 0.4276], ["Se", "1a", 0, 0, 0], ["Se", "2d", "1/3", "2/3", 0.8112]], "relaxed_in": "r²SCAN+rVV10", "starting_structure": "a calculated one, made by putting other elements into a structure from the Materials Project or the Crystallography Open Database and relaxing it with the learned potential PET-OMat"}, "ground_state": {"method": "r²SCAN+rVV10", "program": "dft", "energy_above_hull_meV_per_atom": 20, "magnetic_order": "none"}, "notes_on_the_results": {"notes": ["No value is given. It is a semimetal or a poor metal, with a plasma energy of 0.9 eV in PBEsol, whose few carriers depend too much on the functional and the mesh.", "The run's numbers follow all the same. They may be far off.", "The DFT code relaxed the crystal again in PBEsol, where its volume is 4.3% smaller, its cell's proportions change by 4% and its atoms move by up to 0.12 Å. Linear response gave its harmonic phonons and their coupling to the electrons, with spin–orbit coupling, on a mesh that stands for a supercell 13 Å wide. The electrons' smearing of 0.4 eV, with which the phonons were calculated, can hide a weak charge-density wave. For the sums over the Fermi surface, the phonons and their coupling were interpolated onto a much denser mesh.", "By the Boltzmann equation, phonons give a perfect crystal 53.1 μΩ cm at 300 K, as the inverse of its mean conductivity. It is 60.9 in the plane of a and b, and 42.3 along c.", "Carriers, in PBEsol: a plasma energy of 0.86 eV, 0.03 states per eV per atom at the Fermi level, and a root mean square speed of 0.55 × 10⁶ m/s. The plasma energy is a root mean square over directions. It is 0.766 in the plane of a and b, and 1.03 along c. The density of states is averaged over much less than 0.1 eV, and a mean over that range differs from it.", "Scattering: λ = 0.03, and λ_tr = 0.03 with each collision counted by how much it turns the current. Half of λ_tr comes from phonons under 10.2 meV. The lifetime, by Drude's formula, is 124 fs.", "In μΩ cm, the resistivity is 1207 λ_tr over the square of the plasma energy in eV, times 0.98 for how fully 300 K excites the phonons, and times 0.97 for the rest: the current favours the states that scatter least, and the bands change within kT of the Fermi level. With only the temperature and the phonons' excitation changed, as in Ziman's formula, it rises by 0.345% per K at 300 K, and falls to 11.0 μΩ cm at 77 K, where that formula errs high. Half of the resistivity at 77 K comes from phonons under 9.2 meV.", "The mean free path, weighted by the current, is 58.6 nm. A square wire 8 nm wide along c, the best of three directions at right angles, would have 271 μΩ cm, if its walls scatter every electron diffusely. Wires in other directions may differ: in our two tests on cubic metals, they gave up to 7% more in NiAl, and about twice as much in ReO₃.", "By Drude's formula, the resistivity is scaled from the plasma energy on the Fermi surface's mesh to the converged one. The mean free path isn't scaled, and its change with the mesh isn't given. With an eighth of the points on the mesh for the Fermi surface, the resistivity comes out within 1%, and the wire's differs by under 1%. The density of states on the mesh for the Fermi surface is 4% below the converged one, so λ is probably about as much too low. The figure that is given for the states at the Fermi level is the converged one, and not the mesh's. The phonons' own mesh wasn't refined. The phonons were calculated directly at none of the wavevectors that would double the primitive cell, so an instability there could be missed.", "The remaining notes are on the crystal's structure and ground state.", "The ground state's bands, in r²SCAN+rVV10, touch or overlap only slightly, and that functional can close a real gap."], "on_the_method": {"known_error": "In our tests on 16 heavy metals it gave 0.6 to 1.3 times the measured resistivities, and typically 0.85 times. Those runs had passed the checks that this one failed."}}, "run_times": {"this_property": ["PBEsol single point (9 atoms, 36 k-points): 4 s on 4 vCPUs (AMD EPYC).", "PBEsol relaxation, 2 runs (9 atoms): 11 s (225 k-points, 5 steps) and 13 s (98 k-points, 9 steps) on 4 vCPUs (AMD EPYC).", "PBEsol relaxation (9 atoms, 441 k-points, 5 steps): 9 s on 16 vCPUs (AMD EPYC).", "PBEsol+SOC DFPT electron–phonon coupling with its ground state, Boltzmann resistivity and Eliashberg equations (9 atoms, 243 k-points, 9-point q-mesh, 4,608-point fine k- and q-mesh): 2.6 h on 60 vCPUs (Intel Xeon).", "Together these used 154 vCPU-hours."]}}